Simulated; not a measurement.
{"formula": "GaTaO4", "space_group": "P2/c", "property": "electric field gradients and quadrupole couplings", "method": {"name": "r²SCAN", "program": "dft", "known_error": "In our tests on 74 crystals, 83 quadrupole couplings of various elements lay typically 10% from the measured ones, and within 25% four times in five, though small ones can be far off."}, "notes": ["The gradients are for atoms at rest. Vzz is the tensor's principal value of largest size. A coupling is the size of eQVzz/h, for the isotope's tabulated quadrupole moment Q (Stone, IAEA, INDC(NDS)-0833, 2021). A site's number counts its element's sites in the structure's order.", "Spin–orbit coupling is left out, which can move the gradients at and beside Ta. In our tests it moved some heavy elements' by next to nothing, and Bi's in Bi₂Se₃ by over half.", "The remaining notes are on the crystal's structure and ground state.", "In a wide-gap oxide of Ti, V, Nb, Ta, Mo or W, the gap in r²SCAN is typically 0 to 15% below the measured edge of absorption, by our tests."], "caution": "Some of these results are doubtful; see the notes after them.", "structure": {"cell": {"a": 4.595, "b": 5.574, "c": 4.966, "beta": 90.53}, "sites": [["Ga", "2e", 0, 0.1617, 0.25], ["Ta", "2f", 0.5, 0.6797, 0.25], ["O", "4g", 0.229, 0.1139, 0.9207], ["O", "4g", 0.2718, 0.386, 0.4194]], "relaxed_in": "r²SCAN", "starting_structure": "a calculated one from the Materials Cloud three-dimensional crystals database, as copied in the data set Massive Atomic Diversity"}, "values": {"sites": {"Ga": {"Vzz_1e21_V_per_m2": 1.48, "asymmetry": 0.63, "Vzz_axis": "along b", "isotope": "69Ga", "quadrupole_coupling_size_MHz": 6.12, "highest_NQR_line_MHz": 3.26}, "Ta": {"Vzz_1e21_V_per_m2": 19.8, "asymmetry": 0.33, "isotope": "181Ta", "quadrupole_coupling_size_MHz": 1519, "highest_NQR_line_MHz": 322}, "O1": {"Vzz_1e21_V_per_m2": -4.43, "asymmetry": 0.45, "isotope": "17O", "quadrupole_coupling_size_MHz": 2.74, "highest_NQR_line_MHz": 0.793}, "O2": {"Vzz_1e21_V_per_m2": 5.87, "asymmetry": 0.8, "isotope": "17O", "quadrupole_coupling_size_MHz": 3.64, "highest_NQR_line_MHz": 0.994}}}, "ground_state": {"method": "r²SCAN", "program": "dft", "energy_above_hull_meV_per_atom": 0, "magnetic_order": "none"}, "notes_on_the_results": {"notes": ["By Löwdin's projections, Ga's p orbital along the axis of Vzz holds 0.42 electrons, and the two across it 0.43 each on average. These counts move charge from anions to cations, so they compare only between sites with like neighbours, and to about 0.03 electron. So small an imbalance says little about the gradient.", "Where the asymmetry is near 1, Vzz's sign and axis say little."]}, "run_times": {"this_property": ["r²SCAN single point with electric field gradients (12 atoms, 300 k-points): 9 s on 4 vCPUs (AMD EPYC).", "r²SCAN single point (12 atoms, 300 k-points): 11 s on 4 vCPUs (AMD EPYC).", "Together these used 80 vCPU-seconds."]}}